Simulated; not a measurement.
{"formula": "Sc5Co2Bi", "space_group": "I4/mcm", "property": "Bader charges", "method": {"name": "r²SCAN, with Bader's analysis of the density", "program": "our DFT code", "known_error": "In our tests on over 100 crystals, our DFT code's and VASP's mean charges of an element differed by 0.01 e in the median, and by about 0.3 e at most, in perchlorates, where our DFT code's match a calculation with all the electrons."}, "notes": ["Sites are numbered by element in the order of the structure's list, and are given only where an element's atoms differ by 0.05 e or more.", "A range is over the atoms of one site, which the magnetic order or its distortion makes unlike.", "A Bader charge is not an oxidation state: in a salt it's usually smaller, and in an alloy it also counts how the atoms share the space.", "Our own script averages the atoms' charges, and gives any maximum of the density on a bond between two like atoms of a non-metal or metalloid to those atoms.", "Electrons between the atoms, as in an electride, count as an atom's unless the density has a maximum there.", "The values leave out spin–orbit coupling.", "The remaining notes are on the crystal's structure and ground state.", "r²SCAN puts the magnetic metals Cr, Fe and Co too low in energy beside many of their compounds, so one that has been made can seem unstable, most of all where that element is among its competing phases.", "r²SCAN can give a metal moments that are too large, or that the real one lacks, and can choose the wrong order."], "caution": "The crystal's structure or ground state is in some doubt; see the notes after the results.", "structure": {"cell": {"a": 6.92, "c": 13.85}, "sites": [["Sc", "4c", 0, 0, 0], ["Sc", "16l", 0.1608, 0.6608, 0.1273], ["Co", "8h", 0.3636, 0.8636, 0], ["Bi", "4a", 0, 0, 0.25]], "relaxed_in": "r²SCAN", "starting_structure": "a calculated one from the Alexandria database"}, "values": {"mean_charges_e": {"Sc": 1.32, "Co": -2.27, "Bi": -2.06}, "charges_of_unlike_sites_e": {"Co": {"from": -2.36, "to": -2.18}}, "mean_basin_volumes_Å3": {"Sc": 13.8, "Co": 26.4, "Bi": 43.8}}, "ground_state": {"method": "r²SCAN", "program": "our DFT code", "energy_above_hull_meV_per_atom": 57, "magnetic_order": "antiferromagnetic"}, "notes_on_the_results": {"notes": ["The remaining notes are on the crystal's structure and ground state.", "In its magnetic order, a distortion strains the crystal by up to 1.2% and shifts atoms by up to 0.09 Å, which is averaged out in the structure that is given."]}, "run_times": {"this_property": ["Our DFT code, r²SCAN single point with Bader charges (32 atoms, 144 k-points, spin-polarised): 3.2 min on 16 vCPUs (AMD EPYC)."]}}